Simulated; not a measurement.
{"formula": "Sr2InTaO6", "space_group": "P2_1/c", "property": "point defect", "of": {"defect": "Ta on In's site"}, "method": {"name": "r²SCAN supercell at one k-point, searched from several starting structures in PBEsol, relaxed in VASP, given its energies by single points in our DFT code, corrected for its size, and set against HSE06's band edges", "program": "VASP 6.6.1 for the supercells' structures, with our DFT code for their energies, our DFT code for the band edges and the permittivity, and pydefect 0.10.1 for the correction", "known_error": "This sort of defect wasn't checked systematically, but donors' levels deeper than 0.1 eV were 0.4 eV from measured ones on average, and anion vacancies' 0.6 eV; formation energies were 0.5 eV off for Schottky and Frenkel pairs, nearly all in halides, and a like calculation of neutral oxygen vacancies was 0.8 eV off. All those tests but the oxygen vacancies' had VASP's energies for the supercells, and not our DFT code's. The cells weren't relaxed again in our DFT code, which would usually change the energies only slightly. A capture's relaxation and emission peak are more sensitive to that."}, "notes": ["Charges from +2 to −2 were calculated, in a supercell of 80 atoms whose images lie 11.5 Å apart. There, at one mean-value k-point, away from Γ, VASP relaxed 20 defect structures with PBEsol, and then, with r²SCAN, the best at each charge that the defect held. A relaxation stops, often at its first step in the second functional, once it is predicted to gain under 4 meV more in the first or 8 meV in the second, and that gain is counted. One that runs out of steps may have up to 50 meV left. The size correction (after Kumagai and Oba) uses a static permittivity of 20 to 23 by axis.", "Where Ta has a partly filled d or f shell, its levels are less sure, since r²SCAN misplaces such a shell.", "The remaining notes are on the crystal's structure and ground state.", "In a wide-gap oxide of Ti, V, Nb, Ta, Mo or W, the gap in r²SCAN is typically 0 to 15% below the measured edge of absorption, by our tests."], "caution": "Some of these results are doubtful; see the notes after them.", "values": {"host_band_gap_eV": 5.84, "stable_charges": [2, 1, 0, -1], "further_charges_may_be_stable": true, "transition_levels": [{"charges": "+2/+1", "above_valence_band_eV": 4.82, "below_conduction_band_eV": 1.02}, {"charges": "+1/0", "above_valence_band_eV": 4.97, "below_conduction_band_eV": 0.87}, {"charges": "0/-1", "above_valence_band_eV": 5.17, "below_conduction_band_eV": 0.67}], "formation_energy_with_fermi_level_at_valence_band_top_eV": {"+2": -6.95, "+1": -2.13, "0": 2.84, "-1": 8.02}, "formation_energy_with_fermi_level_in_mid_gap_eV": -1.11, "growth_for_these_energies": {"favours_the_defect": "most", "chemical_potentials_from_elements_at_0_K_eV": {"Ta": -3.64, "In": 0.0}, "in_equilibrium_with": ["elemental In", "solid Sr₅Ta₄O₁₅ from the Materials Project"]}, "opposite_growth": {"chemical_potentials_from_elements_at_0_K_eV": {"Ta": -10.24, "In": -3.22}, "in_equilibrium_with": ["O₂ gas at 1000 K and 1 bar", "solid SrIn₂O₄ from the Materials Project", "solid SrO from the Materials Project"], "adds_to_formation_energy_eV": 3.38}, "unpaired_electrons": {"+2": 0, "+1": 1, "0": 2, "-1": 3}, "capture_of_a_carrier": {"charge_before": 1, "captures": "hole", "zero_phonon_line_eV": 4.82, "relaxation_energy_eV": 0.82, "mean_phonon_energy_meV": 84, "huang_rhys_factor": 9.8, "classical_barrier_to_nonradiative_capture_eV": 4.87, "emission_peak_if_radiative_eV": 4.0, "emission_width_at_300_K_eV": 0.64}}, "structure": {"cell": {"a": 5.735, "b": 5.766, "c": 9.933, "beta": 125.19}, "sites": [["Sr", "4e", 0.2555, 0.0292, 0.7496], ["In", "2a", 0, 0, 0], ["Ta", "2d", 0.5, 0, 0.5], ["O", "4e", 0.1913, 0.0158, 0.2606], ["O", "4e", 0.2623, 0.7064, 0.0352], ["O", "4e", 0.3327, 0.2264, 0.0375]], "relaxed_in": "r²SCAN", "starting_structure": "a measured one from the Crystallography Open Database"}, "ground_state": {"method": "r²SCAN", "program": "our DFT code", "energy_above_hull_meV_per_atom": 0, "magnetic_order": "none"}, "notes_on_the_results": {"notes": ["Aligned by the mean electrostatic potential, HSE06's valence-band top lies 0.76 eV below r²SCAN's, and its conduction-band bottom 0.31 eV above r²SCAN's, whose gap is 4.78 eV with the supercell's settings. These values leave out spin–orbit coupling, which narrows the ground state's gap by 0.03 eV. Unless it is said below, a deep level stays put while those edges move, so its depth changes by that edge's shift.", "The formation energies and levels are from single points in our DFT code with r²SCAN, at the same k-point, on the structures that VASP relaxed: the perfect cell's and the defect's at charges of +2, +1, 0, −1 and −2. The elements' energies are our DFT code's too, as the chemical potentials are. The structures, the spins, the orbitals that decide which states count and the relaxation that follows a capture are VASP's. So are r²SCAN's own gap and band edges above, and the energy by which the perfect crystal traps a carrier, which therefore compares only roughly with the energies here.", "At a charge of +2, it has 6 O at 2.02 Å, where In had 6 O at 2.16 Å. At a charge of +1, with one unpaired electron and 61% of the atoms' spin on one Ta, it has 6 O at 2.01 to 2.07 Å, where In had 6 O at 2.16 Å. At a charge of 0, with two unpaired electrons and 53% of the atoms' spin on one Ta, it has 6 O at 2.06 to 2.09 Å, where In had 6 O at 2.16 Å. At a charge of −1, with three unpaired electrons and 47% of the atoms' spin on one Ta, it has 6 O at 2.09 Å, where In had 6 O at 2.16 Å. At a charge of −2, with two unpaired electrons and 51% of the atoms' spin on one Ta, it has 6 O at 2.09 Å, where In had 6 O at 2.16 Å.", "At a charge of +1 the defect can capture a hole from the valence-band top, which frees 4.82 eV. The atoms then move, by 1.5 amu^½ Å in mass-weighted distance, and give 0.82 eV to phonons, so the emission peaks at 4.00 eV. Of that relaxation, 0.42 eV is the correction for the cell's size, mostly for the ions' polarisation beyond it. The motion and its forces are only those within the cell. By the forces that set off that motion, the phonons' mean energy is 84 meV, and so the Huang–Rhys factor is 9.8. That makes the band 0.62 eV wide at half its height in the cold, and 0.64 eV at 300 K. The two states' parabolas cross 4.9 eV up, which is the classical barrier to capture without light. Any error in HSE06's gap passes into these energies. Stiff modes rule the phonons' mean energy, so the Huang–Rhys factor is a lower bound. This isn't the light of a transition within Ta's own d or f shells, which wasn't calculated. The hole is taken from its band's edge, though by this method it first traps itself in this crystal, by 0.59 eV, which would lower the zero-phonon line by as much. In our tests in GaN, this method's emission peaks were 0.15 to 0.9 eV too low.", "At a charge of −2, but for the move of the conduction-band bottom to HSE06's, electrons are bound hardly more deeply than in the perfect crystal, if at all, and may lie on the host. So that charge isn't counted. Whether a charge more negative than −1 is stable isn't known, since that turns on an energy that this method can't give.", "These numbers aren't settled, and are only for information. With the Fermi level at the valence-band top, the formation energy came out at 13.78 eV at a charge of −2. Counted from the valence-band top, the runs put the level (−1/−2) at 5.76 eV.", "O₂ is taken as no richer than at 1000 K and 1 bar, and all else is at 0 K. With the Fermi level less than 3.48 eV above the valence-band top its energy is below zero, so it would form until it had pushed the Fermi level back.", "The charges +1 and 0 are stable by 0.10 eV at most, which is within this method's error, so they may not all be stable. Each charge's spin was chosen at a k-point that splits degenerate levels, and in PBEsol unless another came close there, so a higher one may be the true one. Only the nearest neighbours are listed, so longer bonds may be left out. In such a compound of Ta, HSE06's gap may be too wide as well as too narrow, and the levels' depths err with it. The edges' error also passes into the formation energies of charged states, and of those with a shallow or localised carrier."]}, "run_times": {"this_property": ["Our DFT code, r²SCAN single point (20 atoms, 36 k-points): 16 s on 4 vCPUs (Intel Xeon).", "Our DFT code, HSE06 single point with band energies (20 atoms, 24 k-points, bands at 6 k-points): 62 s on 16 vCPUs (AMD EPYC).", "Our DFT code, r²SCAN single point with band energies (20 atoms, 64 k-points, bands at 4 k-points): 21 s on 4 vCPUs (Intel Xeon).", "Our DFT code, r²SCAN DFPT Γ-point phonons, permittivity and Born charges with their ground state (20 atoms, 36 k-points, further k-points of its own for the field's response): 56 s on 16 vCPUs (AMD EPYC).", "pydefect, finite-size charge corrections, 20 runs: 2 to 3 s each on 4 vCPUs (Intel Xeon), summing to 41 s.", "Our DFT code, r²SCAN single point, 6 runs (80 atoms, 1 k-point): from 75 s to 3.1 min (spin-polarised, charged cell) on 4 vCPUs (Intel Xeon), summing to 12 min.", "Its runs, timed or not, include those on the perfect crystal, and any on an element, but not those behind its hull of competing phases."]}}